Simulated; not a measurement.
{"formula": "YZn3Sb3", "space_group": "P6_3/mmc", "property": "orbital make-up of the electronic states", "method": {"name": "r²SCAN+rVV10, with Löwdin's projections of the states", "program": "our DFT code", "known_error": "In our tests on 61 crystals, our DFT code and VASP agreed within 0.05 eV on a centre and 1 point on a share nine times in ten, but another choice of orbitals often changes a share by 10 to 60% of itself, and typically moves a centre by 0.1 eV, or by 0.3 for an early metal's d and 0.7 for a metal's p."}, "notes": ["Our DFT code projects the states on free atoms' orbitals, made orthogonal by Löwdin's method, and our own script averages over energy, so counts and shares are approximate.", "A shell's centre is the mean energy of the middle 80% of its filled states, over all its element's atoms, and its marks are the means around their 10% and 90% points. Its count includes its share of the bonds, so a formally empty shell has one too.", "In our tests against measurement (in arXiv:1505.05245 and arXiv:2007.11150), r²SCAN put the d states of Zn and Cd 1.6 to 3.2 eV too high.", "Energies are from the valence-band top, and states are counted down to −17 eV. A shell may have gaps between its marks, so its centre is a mean and needn't be a level. Weight in a distant band can pull a mark far out, and the centre too.", "The shares of the highest filled and the lowest empty state are means over any states that are degenerate with them. Those within 0.3 eV can differ, since a flatter band nearby can outweigh that state.", "The rest of the states lies in shells that aren't named, such as most elements' outer s, or in no orbital, as between the atoms. Most metals' empty p shells aren't projected on, so their neighbours' counts and shares take in part of that weight.", "The d shell of Y is wide enough to take in part of the neighbours' states, so its weight in the filled states can be too high.", "These states are calculated without spin–orbit coupling, which would split Sb 5p, and could mix or swap the make-up of the band edges."], "caution": "The crystal's structure or ground state is in some doubt; see the notes after the results.", "structure": {"cell": {"a": 4.398, "c": 21.589}, "sites": [["Y", "2a", 0, 0, 0], ["Zn", "2c", "1/3", "2/3", 0.25], ["Zn", "4f", "1/3", "2/3", 0.6262], ["Sb", "2d", "1/3", "2/3", 0.75], ["Sb", "4f", "1/3", "2/3", 0.0848]], "relaxed_in": "r²SCAN+rVV10", "starting_structure": "a guess, made by putting other elements into another crystal's structure, and relaxing or resizing it with learned potentials"}, "values": {"filled_shells": {"Y 4d": {"electrons_per_atom": 2.0, "centre_eV": null, "lower_mark_eV": null, "upper_mark_eV": -1.6}, "Zn 3d": {"electrons_per_atom": 10.0, "centre_eV": -7.9, "lower_mark_eV": -8.1, "upper_mark_eV": -7.5}, "Sb 5s": {"electrons_per_atom": 1.7, "centre_eV": -10.05, "lower_mark_eV": -11.0, "upper_mark_eV": -5.7}, "Sb 5p": {"electrons_per_atom": 4.4, "centre_eV": -3.09, "lower_mark_eV": -5.9, "upper_mark_eV": -1.3}}, "shares_within_0.3_eV_of_the_valence_band_top_percent": {"Sb 5p": 86, "Y 4d": 4, "Zn 3d": 3, "the rest": 7}, "shares_within_0.3_eV_of_the_conduction_band_bottom_percent": {"Y 4d": 60, "Sb 5p": 16, "Sb 5s": 3, "Zn 3d": 1, "the rest": 20}, "shares_of_the_highest_filled_state_percent": {"Sb 5p": 91, "Zn 3d": 4, "the rest": 5}, "shares_of_the_lowest_empty_state_percent": {"Y 4d": 58, "Sb 5p": 15, "Sb 5s": 3, "Zn 3d": 1, "the rest": 23}}, "ground_state": {"method": "r²SCAN+rVV10", "program": "our DFT code", "energy_above_hull_meV_per_atom": 45, "magnetic_order": "none"}, "notes_on_the_results": {"notes": ["Part of Y 4d lies far down, among the s bands, which pull its lower mark down to −8.9 eV, and can pull its centre too, which comes out at −3.44 eV, so neither is given as a value.", "The remaining notes are on the crystal's structure and ground state.", "In r²SCAN+rVV10, a gap as narrow as this crystal's is often half the real one, or less.", "Spin–orbit coupling takes the ground state's density of states at the Fermi level from 0.00 to 0.06 per eV per atom."]}, "run_times": {"this_property": ["Our DFT code, r²SCAN+rVV10 single point with density of states (14 atoms, 243 k-points, 675-point k-mesh for the density of states): 23 s on 16 vCPUs (AMD EPYC)."]}}